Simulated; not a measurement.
{"formula": "Sc3Co2NiSn3", "space_group": "P-62m", "property": "relaxed structure and formation energy", "method": {"name": "r²SCAN", "program": "dft", "known_error": "On magnetic metals in our tests, it missed measured formation enthalpies by 0.08 eV per atom and volumes by 2% on average. Its competing phases and elements may have used any of our builds. Put on one zero, their energies agreed within 0.13 meV per atom in nine of ten, but about one magnetic run in fifty ended in another state."}, "notes": ["A learned potential took the relaxation's first steps, and DFT finished it. No distortion of lower symmetry was looked for, except any that an order of spins or orbitals brings, so the crystal may be unstable against one.", "The values with spin–orbit coupling rest on a further run, with no atom moved and the spins started along c. All the others leave it out.", "The hull is built from a list of measured and predicted phases of these elements, in the same method. Most of those were relaxed by a learned potential and then loosely by DFT, which in a few left the potential's cell as it was.", "In our tests the cohesive energies of 22 transition metals missed by 0.4 eV per atom on average, and a compound carries its elements' errors in proportion.", "The states at the Fermi level are averaged over about 0.1 eV.", "Our list of phases has no other structure of this formula, so none was compared.", "r²SCAN puts the magnetic metals Cr, Fe and Co too low in energy beside many of their compounds, so one that has been made can seem unstable, most of all where that element is among its competing phases. In our tests, the formation energies of CoSb, Co₂P, Zr₂Co, HfCo₂, FeGe, FeSi and Cr₃Si lay about 0.1 to 0.2 eV per atom above measured ones, but those of Pt's alloys with Cr or Fe (CrPt₃, FePt, FePt₃ and Fe₃Pt) lay about as far below. r²SCAN puts grey tin, the reference for Sn, about 0.1 eV per atom too far below white tin, the metal (against the real difference in Mehl et al., arXiv:2010.07168). So a metal's formation energy can be about 0.1 eV too high for each Sn atom, as our fit to measured intermetallics also finds, with a wide scatter. That changes its energy above the hull only where elemental Sn is a competing phase.", "r²SCAN can give a metal moments that are too large, or that the real one lacks, and can choose the wrong order."], "values": {"formation_energy_eV_per_atom": -0.512, "energy_above_hull_meV_per_atom": 20, "cohesive_energy_eV_per_atom": 4.51, "band_gap_eV": 0.0, "states_at_fermi_level_per_eV_per_atom": 0.46, "unenhanced_sommerfeld_coefficient_mJ_per_K2_per_mol_of_atoms": 1.09, "density_g_per_cm3": 7.04, "volume_Å3_per_atom": 17.49, "magnetic_order": "antiferromagnetic", "kind_of_order_is_decided_in_this_method": true, "net_moment_μB_per_formula_unit": 0.0, "formation_energy_with_spin_orbit_eV_per_atom": -0.512, "band_gap_with_spin_orbit_eV": 0.0, "states_at_fermi_level_with_spin_orbit_per_eV_per_atom": 0.46, "dimensions_of_bonding": 3, "is_polar": false, "nearest_neighbours_Å": {"Ni–Sn": 2.62, "Co–Sn": 2.68, "Sc–Co": 2.82}, "neighbours": {"Sc": "4 Co at 2.82 Å, 1 Ni at 2.88 Å, 6 Sn (2 at 2.96 and 4 at 3.07 Å) and 2 Sc at 3.41 Å", "Co": "3 Sn at 2.68 Å and 6 Sc at 2.82 Å", "Ni": "6 Sn at 2.62 Å and 3 Sc at 2.88 Å", "Sn": "2 Ni at 2.62 Å, 2 Co at 2.68 Å and 6 Sc (2 at 2.96 and 4 at 3.07 Å)"}, "shortest_distances_of_other_pairs_Å": {"Co–Co": 3.41, "Ni–Ni": 3.41, "Sn–Sn": 3.41}, "lowest_mixture_of_other_formulas": [{"formula": "ScCo2Sn", "space_group": "Fm-3m", "share_of_atoms": 0.444, "formation_energy_eV_per_atom": -0.364, "structure_is_from": "the Materials Project"}, {"formula": "ScNiSn", "space_group": "Pnma", "share_of_atoms": 0.333, "formation_energy_eV_per_atom": -0.647, "structure_is_from": "the Materials Project"}, {"formula": "ScSn", "space_group": "I4_1/amd", "share_of_atoms": 0.222, "formation_energy_eV_per_atom": -0.695, "structure_is_by_analogy": true}], "energy_above_that_mixture_meV_per_atom": 20}, "structure": {"cell": {"a": 7.298, "c": 3.414}, "sites": [["Sc", "3f", 0.3949, 0, 0], ["Co", "2d", "1/3", "2/3", 0.5], ["Ni", "1a", 0, 0, 0], ["Sn", "3g", 0.727, 0, 0.5]], "relaxed_in": "r²SCAN", "before_relaxation": {"source": "a calculated one from the Open Quantum Materials Database", "space_group": "P-62m", "cell": {"a": 7.323, "c": 3.412}, "sites": [["Sc", "3f", 0.3963, 0, 0], ["Co", "2d", "1/3", "2/3", 0.5], ["Ni", "1a", 0, 0, 0], ["Sn", "3g", 0.7258, 0, 0.5]]}}, "notes_on_the_results": {"notes": ["The formation energy is relative to hcp Sc (ferromagnetic in r²SCAN, unlike the real metal; the moments lower that metal by about 40 meV per Sc atom), ferromagnetic fcc Co (lower in r²SCAN than its usual form), ferromagnetic fcc Ni and grey Sn."]}, "run_times": {"relaxation_and_ground_state": ["The learned potential PET-OMat, first guess at the structure, which DFT may not use (9 atoms): 9 s on 4 vCPUs (AMD EPYC).", "r²SCAN single point, 5 runs (9 atoms): from 16 s (112 k-points, spin-polarised) to 42 s (686 k-points, spin-polarised) on 4 vCPUs (AMD EPYC), summing to 2.3 min.", "r²SCAN single point, 9 runs (spin-polarised): from 17 s (9 atoms, 735 k-points) to 46 s (36 atoms, 108 k-points, light settings) on 16 vCPUs (AMD EPYC), summing to 4.7 min.", "r²SCAN relaxation, 4 runs (9 atoms, spin-polarised): from 16 s (275 k-points, 5 steps) to 27 s (735 k-points, 4 steps) on 16 vCPUs (AMD EPYC), summing to 83 s.", "r²SCAN single point with band energies (9 atoms, 735 k-points, bands at 176 k-points, spin-polarised): 30 s on 16 vCPUs (AMD EPYC).", "r²SCAN single point with density of states (9 atoms, 144 k-points, 1,152-point k-mesh for the density of states, spin-polarised): 15 s on 16 vCPUs (AMD EPYC).", "r²SCAN+SOC single point with density of states (9 atoms, 144 k-points, 1,152-point k-mesh for the density of states): 29 s on 16 vCPUs (AMD EPYC).", "Together these used 2.1 vCPU-hours."]}}